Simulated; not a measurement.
{"formula": "Ag2AuSb", "space_group": "I4/mmm", "property": "band gap", "method": {"name": "HSE06, without phonons or spin–orbit coupling, but for the values that name the coupling", "program": "dft", "known_error": "In our tests HSE06 closed several narrow gaps, of up to 0.3 eV, and an optical one of 0.75 eV. A zero can also be false where the real crystal has a lower symmetry."}, "structure": {"cell": {"a": 4.193, "c": 8.833}, "sites": [["Ag", "4d", 0, 0.5, 0.25], ["Au", "2a", 0, 0, 0], ["Sb", "2b", 0, 0, 0.5]], "relaxed_in": "r²SCAN", "starting_structure": "a calculated one from the Alexandria database"}, "values": {"band_gap_eV": 0.0, "band_gap_with_spin_orbit_eV": 0.0}, "ground_state": {"method": "r²SCAN", "program": "dft", "energy_above_hull_meV_per_atom": 102, "band_gap_eV": 0.0, "band_gap_with_spin_orbit_eV": 0.0, "magnetic_order": "none"}, "notes_on_the_results": {"notes": ["When HSE06 is made self-consistent with spin–orbit coupling, there is still no gap."]}, "run_times": {"this_property": ["HSE06 single point with band energies (4 atoms, 243 k-points, bands at 5 k-points): 11 s on 16 vCPUs (AMD EPYC).", "r²SCAN+SOC single point with band energies (4 atoms, 400 k-points, with a search for the band edges over many further k-points): 12 s on 16 vCPUs (Intel Xeon).", "HSE06+SOC single point with band energies (4 atoms, 243 k-points, bands at 3 k-points): 90 s on 16 vCPUs (Intel Xeon).", "Together these used 30 vCPU-minutes."]}}